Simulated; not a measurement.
{"formula": "Ni7AlGe2", "space_group": "I4/mmm", "property": "relaxed structure and formation energy", "method": {"name": "r²SCAN", "program": "dft", "known_error": "On alloys and other crystals with few anions or none in our tests, it missed measured formation enthalpies by 0.05 eV per atom and volumes by 1.5% on average. Its competing phases and elements may have used any of our builds. Put on one zero, their energies agreed within 0.13 meV per atom in nine of ten, but about one magnetic run in fifty ended in another state."}, "notes": ["A learned potential took the relaxation's first steps, and DFT finished it. No distortion of lower symmetry was looked for, except any that an order of spins or orbitals brings, so the crystal may be unstable against one.", "The hull is built from a list of measured and predicted phases of these elements, in the same method. Most of those were relaxed by a learned potential and then loosely by DFT, which in a few left the potential's cell as it was.", "In our tests the cohesive energies of 22 transition metals missed by 0.4 eV per atom on average, and a compound carries its elements' errors in proportion.", "The states at the Fermi level are averaged over about 0.1 eV.", "A label such as Ni1 counts that element's sites, in the structure's order.", "The formation energy is relative to ferromagnetic fcc Ni, fcc Al and diamond Ge.", "Our list of phases has no other structure of this formula, so none was compared."], "structure": {"cell": {"a": 3.685, "c": 18.05}, "sites": [["Ni", "2a", 0, 0, 0], ["Ni", "4d", 0, 0.5, 0.25], ["Ni", "8g", 0, 0.5, 0.0919], ["Al", "2b", 0, 0, 0.5], ["Ge", "4e", 0, 0, 0.1702]], "relaxed_in": "r²SCAN", "before_relaxation": {"source": "a calculated one from the Alexandria database", "space_group": "I4/mmm", "cell": {"a": 3.714, "c": 18.391}, "sites": [["Ni", "2a", 0, 0, 0], ["Ni", "4d", 0, 0.5, 0.25], ["Ni", "8g", 0, 0.5, 0.0916], ["Al", "2b", 0, 0, 0.5], ["Ge", "4e", 0, 0, 0.1702]]}}, "values": {"formation_energy_eV_per_atom": -0.244, "energy_above_hull_meV_per_atom": 87, "cohesive_energy_eV_per_atom": 4.64, "band_gap_eV": 0.0, "states_at_fermi_level_per_eV_per_atom": 0.44, "unenhanced_sommerfeld_coefficient_mJ_per_K2_per_mol_of_atoms": 1.03, "density_g_per_cm3": 7.9, "volume_Å3_per_atom": 12.25, "magnetic_order": "none", "dimensions_of_bonding": 3, "is_polar": false, "nearest_neighbours_Å": {"Ni–Ge": 2.32, "Ni–Al": 2.48, "Ni–Ni": 2.48}, "neighbours": {"Ni1": "8 Ni at 2.48 Å and 4 Al at 2.61 Å [cuboctahedron]", "Ni2": "4 Ge at 2.34 Å and 6 Ni (4 at 2.61 and 2 at 2.85 Å)", "Ni3": "2 Ge at 2.32 Å, 7 Ni (2 at 2.48, 4 at 2.61 and 1 at 2.85 Å) and 2 Al at 2.48 Å", "Al": "12 Ni (8 at 2.48 and 4 at 2.61 Å) [cuboctahedron]", "Ge": "8 Ni (4 at 2.32 and 4 at 2.34 Å) [cube]"}, "shortest_distances_of_other_pairs_Å": {"Al–Al": 3.68, "Ge–Ge": 3.68}, "lowest_mixture_of_other_formulas": [{"formula": "Ni3Ge", "space_group": "Pm-3m", "share_of_atoms": 0.6, "formation_energy_eV_per_atom": -0.244, "structure_is_from": "the Materials Project"}, {"formula": "Ni5Al3", "space_group": "Cmmm", "share_of_atoms": 0.267, "formation_energy_eV_per_atom": -0.559, "structure_is_from": "the Materials Project"}, {"formula": "Ni5Ge3", "space_group": "C2/c", "share_of_atoms": 0.133, "formation_energy_eV_per_atom": -0.27, "structure_is_from": "the Materials Project"}], "energy_above_that_mixture_meV_per_atom": 87}, "notes_on_the_results": {"notes": ["No lower state came from starting with parallel or opposed spins."]}, "run_times": {"relaxation_and_ground_state": ["The learned potential PET-OMat, first guess at the structure, which DFT may not use (10 atoms): 9 s on 4 vCPUs (AMD EPYC).", "r²SCAN single point, 8 runs: from 15 s (10 atoms, 256 k-points, light settings) to 45 s (20 atoms, 128 k-points, spin-polarised, light settings) on 4 vCPUs (Intel Xeon), summing to 3.4 min.", "r²SCAN single point, 2 runs (20 atoms, spin-polarised, light settings): 28 s (128 k-points) and 57 s (196 k-points) on 16 vCPUs (Intel Xeon).", "r²SCAN relaxation (10 atoms, 288 k-points, 6 steps): 32 s on 4 vCPUs (Intel Xeon).", "r²SCAN single point with band energies (10 atoms, 512 k-points, bands at 184 k-points): 15 s on 16 vCPUs (Intel Xeon).", "Together these used 43 vCPU-minutes."]}}